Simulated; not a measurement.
{"formula": "Y2Fe5C4", "space_group": "Fmmm", "property": "electric field gradients and quadrupole couplings", "method": {"name": "r²SCAN", "program": "dft", "known_error": "In our tests on 74 crystals, none a known magnet or with a U, 83 quadrupole couplings lay typically 10% from the measured ones, but small ones can be far off, and in four salts with nearly degenerate d orbitals Fe's Mössbauer splittings were mostly 1.6 to 3 times too large."}, "notes": ["The gradients are for atoms at rest. Vzz is the tensor's principal value of largest size. A site's number counts its element's sites in the structure's order.", "At Y, Fe1, Fe2 and Fe3, a coarser mesh of k-points may change the gradient by up to a quarter, or by 0.04 × 10²¹ V/m² where it is small.", "The gradients are those of the magnetic state, whose order, uneven filling of the orbitals or slight distortion can give a site a gradient or an asymmetry that the structure's symmetry forbids. Where it makes a site's atoms differ, the largest is given.", "The remaining notes are on the crystal's structure and ground state.", "r²SCAN puts the magnetic metals Cr, Fe and Co too low in energy beside many of their compounds, so one that has been made can seem unstable, most of all where that element is among its competing phases.", "r²SCAN can give a metal moments that are too large, or that the real one lacks, and can choose the wrong order."], "caution": "Some of these results are doubtful; see the notes after them.", "structure": {"cell": {"a": 4.835, "b": 9.783, "c": 10.234}, "sites": [["Y", "8i", 0, 0, 0.3477], ["Fe", "4a", 0, 0, 0], ["Fe", "8e", 0.25, 0.25, 0], ["Fe", "8f", 0.25, 0.25, 0.25], ["C", "16m", 0, 0.1525, 0.1351]], "relaxed_in": "r²SCAN", "starting_structure": "a calculated one from the Open Quantum Materials Database"}, "values": {"sites": {"Y": {"Vzz_1e21_V_per_m2": -4.78, "asymmetry": 0.27}, "Fe1": {"Vzz_1e21_V_per_m2": 3.2, "asymmetry": 0.19}, "Fe2": {"Vzz_1e21_V_per_m2": -3.96, "asymmetry": 0.76}, "Fe3": {"Vzz_1e21_V_per_m2": -0.34, "asymmetry": 0.78}, "C": {"Vzz_1e21_V_per_m2": 1.01, "asymmetry": 0.81, "Vzz_axis": "at 88° to its shortest bond (to Fe)"}}}, "ground_state": {"method": "r²SCAN", "program": "dft", "energy_above_hull_meV_per_atom": 200, "magnetic_order": "ferrimagnetic"}, "notes_on_the_results": {"notes": ["By Löwdin's projections, C's p orbital along the axis of Vzz holds 1.13 electrons, and the two across it 1.18 each on average. These counts move charge from anions to cations, so they compare only between sites with like neighbours, and to about 0.03 electron. In our tests an imbalance of under 0.2 electron followed the gradient poorly.", "Where the asymmetry is near 1, Vzz's sign and axis say little."]}, "run_times": {"this_property": ["r²SCAN single point with electric field gradients, 2 runs (11 atoms, spin-polarised): 35 s (768 k-points) and 52 s (1,920 k-points) on 16 vCPUs (AMD EPYC).", "r²SCAN single point (11 atoms, 768 k-points, spin-polarised): 44 s on 16 vCPUs (AMD EPYC).", "Together these used 35 vCPU-minutes."]}}